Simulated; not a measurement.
{"material": "amorphous Ga₀.₉In₀.₁O₁.₅ on 4H-SiC", "family": "amorphous insulators on GaN and silicon carbide", "design": {"channel": "4H-SiC", "host": "Ga", "guest": "In", "share": 0.1, "nitrogen": 0}, "what": "one periodic stack of amorphous Ga₀.₉In₀.₁O₁.₅ and 4H-SiC(0001), with two interfaces", "formula": "Ga41In5C120H24O81Si120", "method": "Quenched from the melt with the learned potential PET-MAD, and partly relaxed in r²SCAN with the channel's inner planes held. The barriers use this stack's line-up, HSE06 edges for the channel, and dielectric-dependent PBE0 edges for the vibrating glass. The channel is two mirrored halves, whose backs are capped with hydrogen and face each other across a gap.", "check_against_measurements": {"summary": "Barriers for holes were compared with 18 photoemission values from three groups, mostly of simple oxides on GaN. A change of insulator within one group's values was 0.63 eV off, against 1.03 eV for predicting no change, but among the metal oxides alone it was hardly better than predicting no change. Barriers for electrons failed the same check (1.6 eV off, no better than no change), and oxynitrides, the interface's own dipole and the other properties are unchecked.", "properties": {"barrier for holes": {"bar": "missed, with an error in a change of 0.63 eV, where 0.5 was allowed and predicting no change gives 1.03", "least_change_taken_as_resolved": "0.65 eV"}}, "failed": {"barrier for electrons": "an error in a change of 1.63 eV, against a bar of 0.50 and 1.60 for predicting no change"}}, "known_limit": "Against 12 measured cases on GaN and SiC, ten of this method's conduction edges were within about 0.8 eV, as often high as low. MgO's was about 3 eV too low, and that of an oxide of Al and Ti 1.5 eV too high. So a change in the barrier for electrons between insulators was no better than predicting none.", "caveats": ["By our own rule, a cell is partly crystallised if its cations' strongest Bragg peak is over half a perfect crystal's. Glassy ones have 0.15 to 0.4 of it, and some lie between.", "The hybrid's gaps of these glasses can miss those of real films by about 2 eV either way. Silica's is 9.9 eV against a measured 8.9 (Afanas'ev and Stesmans, 2000), and MgO's barriers on GaN are 2.3 eV for holes and 0.1 for electrons, against a measured 1.2 and 2.8 (Supardan and colleagues, 2019)."], "quench_ps": 13.8, "partly_crystallised": false, "strongest_bragg_peak_of_the_cations": 0.248, "barriers_ev": {"electrons": -1.605, "holes": 2.794}, "r2scan_gap_at_one_k_point_ev": 1.178, "largest_force_left_ev_angstrom": 0.067, "structure_from_learned_potential": {"lattice_angstrom": [[9.228, 5.328, 0.0], [-9.228, 5.328, 0.0], [0.0, 0.0, 46.767]], "sites_fractional": [["Si", 0.9976, 0.5037, 0.5856], ["Si", 0.1623, 0.8347, 0.5869], ["Si", 0.001, 0.0032, 0.5862], ["Si", 0.1647, 0.3351, 0.5842], ["Si", 0.3337, 0.6689, 0.5863], ["Si", 0.3322, 0.1712, 0.587], ["Si", 0.499, 0.5009, 0.5867], ["Si", 0.6619, 0.8325, 0.5875], ["Si", 0.4996, 0.0026, 0.5862], ["Si", 0.6697, 0.3351, 0.5869], ["Si", 0.8299, 0.6675, 0.5858], ["Si", 0.8297, 0.1649, 0.5848], ["C", 0.1664, 0.6696, 0.5731], ["C", 0.3303, 0.0022, 0.5739], ["C", 0.1662, 0.1689, 0.5719], ["C", 0.3324, 0.5011, 0.5723], ["C", 0.4988, 0.8345, 0.5725], ["C", 0.5005, 0.3346, 0.5736], ["C", 0.6631, 0.6677, 0.5731], ["C", 0.8312, 0.9978, 0.573], ["C", 0.6661, 0.168, 0.5718], ["C", 0.8327, 0.5022, 0.5719], ["C", 0.9983, 0.8358, 0.5725], ["C", 0.9975, 0.3351, 0.5725], ["Si", 0.1667, 0.6675, 0.5325], ["Si", 0.3326, 0.0004, 0.5329], ["Si", 0.1668, 0.1668, 0.532], ["Si", 0.3335, 0.5003, 0.5322], ["Si", 0.5, 0.8334, 0.5324], ["Si", 0.5001, 0.3335, 0.5328], ["Si", 0.6657, 0.6669, 0.5326], ["Si", 0.8325, 0.9988, 0.5325], ["Si", 0.6665, 0.1669, 0.5321], ["Si", 0.8331, 0.5002, 0.5321], ["Si", 0.9998, 0.8339, 0.5324], ["Si", 0.9993, 0.3337, 0.532], ["C", 0.1667, 0.5, 0.5188], ["C", 0.3333, 0.8333, 0.5188], ["C", 0.1667, 1.0, 0.5188], ["C", 0.3333, 0.3333, 0.5188], ["C", 0.5, 0.6667, 0.5188], ["C", 0.5, 0.1667, 0.5188], ["C", 0.6667, 0.5, 0.5188], ["C", 0.8333, 0.8333, 0.5188], ["C", 0.6667, 1.0, 0.5188], ["C", 0.8333, 0.3333, 0.5188], ["C", 0.0, 0.6667, 0.5188], ["C", 0.0, 0.1667, 0.5188], ["Si", 0.1667, 0.5, 0.4783], ["Si", 0.3333, 0.8333, 0.4783], ["Si", 0.1667, 1.0, 0.4783], ["Si", 0.3333, 0.3333, 0.4783], ["Si", 0.5, 0.6667, 0.4783], ["Si", 0.5, 0.1667, 0.4783], ["Si", 0.6667, 0.5, 0.4783], ["Si", 0.8333, 0.8333, 0.4783], ["Si", 0.6667, 1.0, 0.4783], ["Si", 0.8333, 0.3333, 0.4783], ["Si", 0.0, 0.6667, 0.4783], ["Si", 0.0, 0.1667, 0.4783], ["C", 0.1667, 0.6667, 0.4648], ["C", 0.3333, 0.0, 0.4648], ["C", 0.1667, 0.1667, 0.4648], ["C", 0.3333, 0.5, 0.4648], ["C", 0.5, 0.8333, 0.4648], ["C", 0.5, 0.3333, 0.4648], ["C", 0.6667, 0.6667, 0.4648], ["C", 0.8333, 0.0, 0.4648], ["C", 0.6667, 0.1667, 0.4648], ["C", 0.8333, 0.5, 0.4648], ["C", 0.0, 0.8333, 0.4648], ["C", 0.0, 0.3333, 0.4648], ["Si", 0.1667, 0.6667, 0.4244], ["Si", 0.3333, 0.0, 0.4244], ["Si", 0.1667, 0.1667, 0.4244], ["Si", 0.3333, 0.5, 0.4244], ["Si", 0.5, 0.8333, 0.4244], ["Si", 0.5, 0.3333, 0.4244], ["Si", 0.6667, 0.6667, 0.4244], ["Si", 0.8333, 0.0, 0.4244], ["Si", 0.6667, 0.1667, 0.4244], ["Si", 0.8333, 0.5, 0.4244], ["Si", 0.0, 0.8333, 0.4244], ["Si", 0.0, 0.3333, 0.4244], ["C", 1.0, 0.5, 0.4111], ["C", 0.1667, 0.8333, 0.4111], ["C", 0.0, 0.0, 0.4111], ["C", 0.1667, 0.3333, 0.4111], ["C", 0.3333, 0.6667, 0.4111], ["C", 0.3333, 0.1667, 0.4111], ["C", 0.5, 0.5, 0.4111], ["C", 0.6667, 0.8333, 0.4111], ["C", 0.5, 1.0, 0.4111], ["C", 0.6667, 0.3333, 0.4111], ["C", 0.8333, 0.6667, 0.4111], ["C", 0.8333, 0.1667, 0.4111], ["Si", 1.0, 0.5, 0.3706], ["Si", 0.1667, 0.8333, 0.3706], ["Si", 0.0, 0.0, 0.3706], ["Si", 0.1667, 0.3333, 0.3706], ["Si", 0.3333, 0.6667, 0.3706], ["Si", 0.3333, 0.1667, 0.3706], ["Si", 0.5, 0.5, 0.3706], ["Si", 0.6667, 0.8333, 0.3706], ["Si", 0.5, 1.0, 0.3706], ["Si", 0.6667, 0.3333, 0.3706], ["Si", 0.8333, 0.6667, 0.3706], ["Si", 0.8333, 0.1667, 0.3706], ["C", 0.1667, 0.6667, 0.3571], ["C", 0.3333, 0.0, 0.3571], ["C", 0.1667, 0.1667, 0.3571], ["C", 0.3333, 0.5, 0.3571], ["C", 0.5, 0.8333, 0.3571], ["C", 0.5, 0.3333, 0.3571], ["C", 0.6667, 0.6667, 0.3571], ["C", 0.8333, 0.0, 0.3571], ["C", 0.6667, 0.1667, 0.3571], ["C", 0.8333, 0.5, 0.3571], ["C", 0.0, 0.8333, 0.3571], ["C", 0.0, 0.3333, 0.3571], ["H", 0.1667, 0.6667, 0.3343], ["H", 0.3333, 0.0, 0.3343], ["H", 0.1667, 0.1667, 0.3343], ["H", 0.3333, 0.5, 0.3343], ["H", 0.5, 0.8333, 0.3343], ["H", 0.5, 0.3333, 0.3343], ["H", 0.6667, 0.6667, 0.3343], ["H", 0.8333, 0.0, 0.3343], ["H", 0.6667, 0.1667, 0.3343], ["H", 0.8333, 0.5, 0.3343], ["H", 0.0, 0.8333, 0.3343], ["H", 0.0, 0.3333, 0.3343], ["Si", 0.0019, 0.5064, 0.9995], ["Si", 0.1677, 0.8403, 0.9995], ["Si", 0.0035, 0.007, 0.998], ["Si", 0.164, 0.3377, 0.9989], ["Si", 0.3338, 0.6698, 0.9998], ["Si", 0.3378, 0.1731, 0.0016], ["Si", 0.5028, 0.5027, 0.9995], ["Si", 0.6636, 0.8345, 1.0], ["Si", 0.4992, 0.0008, 0.0021], ["Si", 0.6684, 0.3373, 0.9993], ["Si", 0.8349, 0.6729, 0.9997], ["Si", 0.8293, 0.1702, 0.9983], ["C", 0.168, 0.6728, 0.0131], ["C", 0.3335, 0.0039, 0.0142], ["C", 0.1676, 0.1724, 0.0126], ["C", 0.3325, 0.5009, 0.0125], ["C", 0.5001, 0.8349, 0.0144], ["C", 0.503, 0.3379, 0.014], ["C", 0.6677, 0.6704, 0.0135], ["C", 0.8342, 0.0035, 0.0115], ["C", 0.6661, 0.1693, 0.0137], ["C", 0.8349, 0.5057, 0.0129], ["C", 0.001, 0.8395, 0.0127], ["C", 0.9986, 0.3362, 0.0126], ["Si", 0.1668, 0.6679, 0.0535], ["Si", 0.3332, 0.0003, 0.0542], ["Si", 0.1664, 0.1678, 0.0535], ["Si", 0.3328, 0.4997, 0.0533], ["Si", 0.5001, 0.8333, 0.0542], ["Si", 0.5009, 0.3343, 0.0539], ["Si", 0.6669, 0.6672, 0.0537], ["Si", 0.8336, 0.0006, 0.0529], ["Si", 0.667, 0.1674, 0.0538], ["Si", 0.8336, 0.5011, 0.0534], ["Si", 0.0, 0.8344, 0.0534], ["Si", 0.9998, 0.3337, 0.0533], ["C", 0.1667, 0.5, 0.0672], ["C", 0.3333, 0.8333, 0.0672], ["C", 0.1667, 1.0, 0.0672], ["C", 0.3333, 0.3333, 0.0672], ["C", 0.5, 0.6667, 0.0672], ["C", 0.5, 0.1667, 0.0672], ["C", 0.6667, 0.5, 0.0672], ["C", 0.8333, 0.8333, 0.0672], ["C", 0.6667, 1.0, 0.0672], ["C", 0.8333, 0.3333, 0.0672], ["C", 0.0, 0.6667, 0.0672], ["C", 0.0, 0.1667, 0.0672], ["Si", 0.1667, 0.5, 0.1077], ["Si", 0.3333, 0.8333, 0.1077], ["Si", 0.1667, 1.0, 0.1077], ["Si", 0.3333, 0.3333, 0.1077], ["Si", 0.5, 0.6667, 0.1077], ["Si", 0.5, 0.1667, 0.1077], ["Si", 0.6667, 0.5, 0.1077], ["Si", 0.8333, 0.8333, 0.1077], ["Si", 0.6667, 1.0, 0.1077], ["Si", 0.8333, 0.3333, 0.1077], ["Si", 0.0, 0.6667, 0.1077], ["Si", 0.0, 0.1667, 0.1077], ["C", 0.1667, 0.6667, 0.1212], ["C", 0.3333, 0.0, 0.1212], ["C", 0.1667, 0.1667, 0.1212], ["C", 0.3333, 0.5, 0.1212], ["C", 0.5, 0.8333, 0.1212], ["C", 0.5, 0.3333, 0.1212], ["C", 0.6667, 0.6667, 0.1212], ["C", 0.8333, 0.0, 0.1212], ["C", 0.6667, 0.1667, 0.1212], ["C", 0.8333, 0.5, 0.1212], ["C", 0.0, 0.8333, 0.1212], ["C", 0.0, 0.3333, 0.1212], ["Si", 0.1667, 0.6667, 0.1615], ["Si", 0.3333, 0.0, 0.1615], ["Si", 0.1667, 0.1667, 0.1615], ["Si", 0.3333, 0.5, 0.1615], ["Si", 0.5, 0.8333, 0.1615], ["Si", 0.5, 0.3333, 0.1615], ["Si", 0.6667, 0.6667, 0.1615], ["Si", 0.8333, 0.0, 0.1615], ["Si", 0.6667, 0.1667, 0.1615], ["Si", 0.8333, 0.5, 0.1615], ["Si", 0.0, 0.8333, 0.1615], ["Si", 0.0, 0.3333, 0.1615], ["C", 1.0, 0.5, 0.1749], ["C", 0.1667, 0.8333, 0.1749], ["C", 0.0, 0.0, 0.1749], ["C", 0.1667, 0.3333, 0.1749], ["C", 0.3333, 0.6667, 0.1749], ["C", 0.3333, 0.1667, 0.1749], ["C", 0.5, 0.5, 0.1749], ["C", 0.6667, 0.8333, 0.1749], ["C", 0.5, 1.0, 0.1749], ["C", 0.6667, 0.3333, 0.1749], ["C", 0.8333, 0.6667, 0.1749], ["C", 0.8333, 0.1667, 0.1749], ["Si", 1.0, 0.5, 0.2154], ["Si", 0.1667, 0.8333, 0.2154], ["Si", 0.0, 0.0, 0.2154], ["Si", 0.1667, 0.3333, 0.2154], ["Si", 0.3333, 0.6667, 0.2154], ["Si", 0.3333, 0.1667, 0.2154], ["Si", 0.5, 0.5, 0.2154], ["Si", 0.6667, 0.8333, 0.2154], ["Si", 0.5, 1.0, 0.2154], ["Si", 0.6667, 0.3333, 0.2154], ["Si", 0.8333, 0.6667, 0.2154], ["Si", 0.8333, 0.1667, 0.2154], ["C", 0.1667, 0.6667, 0.2288], ["C", 0.3333, 0.0, 0.2288], ["C", 0.1667, 0.1667, 0.2288], ["C", 0.3333, 0.5, 0.2288], ["C", 0.5, 0.8333, 0.2288], ["C", 0.5, 0.3333, 0.2288], ["C", 0.6667, 0.6667, 0.2288], ["C", 0.8333, 0.0, 0.2288], ["C", 0.6667, 0.1667, 0.2288], ["C", 0.8333, 0.5, 0.2288], ["C", 0.0, 0.8333, 0.2288], ["C", 0.0, 0.3333, 0.2288], ["H", 0.1667, 0.6667, 0.2517], ["H", 0.3333, 0.0, 0.2517], ["H", 0.1667, 0.1667, 0.2517], ["H", 0.3333, 0.5, 0.2517], ["H", 0.5, 0.8333, 0.2517], ["H", 0.5, 0.3333, 0.2517], ["H", 0.6667, 0.6667, 0.2517], ["H", 0.8333, 0.0, 0.2517], ["H", 0.6667, 0.1667, 0.2517], ["H", 0.8333, 0.5, 0.2517], ["H", 0.0, 0.8333, 0.2517], ["H", 0.0, 0.3333, 0.2517], ["Ga", 0.7072, 0.2261, 0.9405], ["O", 0.698, 0.1704, 0.6677], ["O", 0.6435, 0.7109, 0.6818], ["O", 0.7888, 0.7775, 0.9158], ["O", 0.908, 0.8152, 0.8397], ["O", 0.7331, 0.2839, 0.8577], ["Ga", 0.0645, 0.6276, 0.8313], ["Ga", 0.1666, 0.0068, 0.6474], ["O", 0.1685, 0.8309, 0.8322], ["Ga", 0.3811, 0.3981, 0.8301], ["Ga", 0.3273, 0.3471, 0.6423], ["O", 0.7622, 0.2458, 0.7822], ["O", 0.0712, 0.7923, 0.8949], ["In", 0.1672, 0.5186, 0.6492], ["O", 0.1325, 0.0779, 0.8631], ["O", 0.9136, 0.1098, 0.7675], ["O", 0.0215, 0.7179, 0.7265], ["Ga", 0.0502, 0.1813, 0.8476], ["Ga", 0.9923, 0.5822, 0.6997], ["O", 0.8211, 0.1762, 0.9636], ["Ga", 0.3341, 0.4969, 0.8989], ["O", 0.0062, 0.2215, 0.715], ["Ga", 0.1812, 0.6939, 0.8946], ["Ga", 0.6497, 0.8007, 0.8971], ["Ga", 0.7638, 0.8616, 0.8338], ["In", 0.2134, 0.9141, 0.7365], ["O", 0.0198, 0.2827, 0.8731], ["Ga", 0.1815, 0.2251, 0.7082], ["O", 0.1827, 0.291, 0.8188], ["O", 0.2874, 0.3109, 0.9092], ["O", 0.0183, 0.0242, 0.6216], ["Ga", 0.5033, 0.6809, 0.6498], ["O", 0.0155, 0.8918, 0.7743], ["O", 0.3403, 0.1735, 0.9663], ["O", 0.4917, 0.8075, 0.809], ["Ga", 0.841, 0.8575, 0.6801], ["O", 0.1594, 0.3323, 0.6201], ["Ga", 0.5455, 0.2094, 0.8511], ["O", 0.5067, 0.0093, 0.6201], ["O", 0.5109, 0.3401, 0.7851], ["O", 0.3252, 0.8463, 0.9223], ["O", 0.4588, 0.0473, 0.7627], ["O", 0.1728, 0.1953, 0.6673], ["O", 0.4864, 0.9857, 0.967], ["O", 0.4891, 0.5004, 0.6219], ["O", 0.8427, 0.025, 0.6675], ["O", 0.3928, 0.0653, 0.873], ["Ga", 0.0474, 0.411, 0.9392], ["Ga", 0.4759, 0.8226, 0.9447], ["Ga", 0.4475, 0.4165, 0.7581], ["O", 0.9914, 0.8433, 0.6664], ["In", 0.0028, 0.8462, 0.9344], ["O", 0.8277, 0.8736, 0.7204], ["Ga", 0.9614, 0.9836, 0.7483], ["O", 0.4962, 0.8458, 0.6663], ["Ga", 0.8233, 0.1342, 0.798], ["O", 0.5032, 0.1038, 0.8179], ["O", 0.3532, 0.7851, 0.8713], ["O", 0.3972, 0.5096, 0.7936], ["O", 0.011, 0.5133, 0.965], ["O", 0.3463, 0.5038, 0.6652], ["O", 0.2188, 0.78, 0.7698], ["O", 0.3777, 0.8997, 0.7149], ["O", 0.8262, 0.6673, 0.6199], ["Ga", 0.9009, 0.3574, 0.8775], ["O", 0.213, 0.0527, 0.9203], ["O", 0.1718, 0.8643, 0.9645], ["Ga", 0.9056, 0.762, 0.8006], ["O", 0.0227, 0.5564, 0.8676], ["O", 0.1857, 0.5314, 0.9116], ["O", 0.3391, 0.6711, 0.9654], ["O", 0.1601, 0.6756, 0.675], ["Ga", 0.6567, 0.663, 0.9461], ["O", 0.9973, 0.5123, 0.621], ["Ga", 0.812, 0.3471, 0.6477], ["O", 0.6837, 0.3385, 0.6209], ["Ga", 0.6293, 0.7348, 0.7213], ["O", 0.2166, 0.6008, 0.8204], ["O", 0.6036, 0.9315, 0.9123], ["O", 0.3189, 0.1813, 0.6224], ["Ga", 0.202, 0.1953, 0.9441], ["O", 0.8753, 0.3359, 0.9172], ["O", 0.9773, 0.324, 0.6629], ["Ga", 0.3028, 0.1715, 0.8862], ["O", 0.87, 0.5239, 0.6686], ["O", 0.6187, 0.7956, 0.8588], ["O", 0.8635, 0.0638, 0.8295], ["O", 0.1364, 0.056, 0.7282], ["O", 0.1436, 0.8336, 0.6222], ["O", 0.8343, 0.6906, 0.9643], ["Ga", 0.4086, 0.7021, 0.8434], ["O", 0.0567, 0.4123, 0.7729], ["Ga", 0.0811, 0.8839, 0.8604], ["Ga", 0.5463, 0.9875, 0.7353], ["In", 0.0235, 0.591, 0.7621], ["O", 0.3365, 0.6632, 0.6211], ["O", 0.4418, 0.3091, 0.8548], ["O", 0.8303, 0.1553, 0.6198], ["In", 0.3505, 0.8983, 0.8023], ["O", 0.3724, 0.5235, 0.8583], ["O", 0.5302, 0.1348, 0.9211], ["O", 0.9304, 0.6007, 0.8021], ["Ga", 0.3372, 0.8642, 0.6761], ["O", 0.295, 0.0055, 0.6718], ["O", 0.025, 0.0244, 0.9623], ["O", 0.671, 0.337, 0.9651], ["O", 0.5019, 0.641, 0.9161], ["O", 0.6425, 0.8193, 0.9646], ["O", 0.7315, 0.1303, 0.7258], ["Ga", 0.9701, 0.6856, 0.6433], ["O", 0.6491, 0.8319, 0.623], ["O", 0.5175, 0.5053, 0.9651], ["O", 0.3333, 0.3644, 0.7278], ["O", 0.1517, 0.3288, 0.9618], ["O", 0.5616, 0.8267, 0.7472], ["O", 0.9302, 0.4378, 0.7277], ["Ga", 0.9936, 0.1685, 0.6427], ["Ga", 0.55, 0.7156, 0.7805], ["Ga", 0.6404, 0.004, 0.644], ["O", 0.5887, 0.6062, 0.751], ["Ga", 0.3489, 0.0185, 0.9441], ["O", 0.7253, 0.7656, 0.7993], ["Ga", 0.1958, 0.4498, 0.7982], ["Ga", 0.839, 0.1688, 0.6917], ["Ga", 0.5726, 0.2107, 0.7843], ["Ga", 0.9173, 0.27, 0.7454], ["Ga", 0.4637, 0.9679, 0.895]]}, "structure_after_r2scan": {"lattice_angstrom": [[9.228, 5.328, 0.0], [-9.228, 5.328, 0.0], [0.0, 0.0, 46.767]], "sites_fractional": [["Si", 0.9985, 0.501, 0.5854], ["Si", 0.163, 0.8313, 0.5867], ["Si", 0.0017, 0.9995, 0.5858], ["Si", 0.1653, 0.3315, 0.5841], ["Si", 0.3343, 0.6657, 0.5862], ["Si", 0.3332, 0.1674, 0.5869], ["Si", 0.4999, 0.4985, 0.5865], ["Si", 0.663, 0.83, 0.587], ["Si", 0.4998, 0.9993, 0.5863], ["Si", 0.6705, 0.3321, 0.587], ["Si", 0.8302, 0.6646, 0.5858], ["Si", 0.8304, 0.1622, 0.5847], ["C", 0.1672, 0.6668, 0.5732], ["C", 0.3311, 0.9992, 0.574], ["C", 0.167, 0.1661, 0.572], ["C", 0.3329, 0.4983, 0.5725], ["C", 0.4991, 0.832, 0.5726], ["C", 0.5014, 0.3322, 0.5739], ["C", 0.664, 0.6654, 0.5731], ["C", 0.8324, 0.9959, 0.5731], ["C", 0.6662, 0.165, 0.5721], ["C", 0.8332, 0.4997, 0.5721], ["C", 0.9987, 0.8325, 0.5726], ["C", 0.9983, 0.3326, 0.5728], ["Si", 0.1669, 0.6671, 0.5324], ["Si", 0.3327, 0.9999, 0.5328], ["Si", 0.167, 0.1664, 0.5319], ["Si", 0.3335, 0.4998, 0.5321], ["Si", 0.4999, 0.833, 0.5324], ["Si", 0.5003, 0.333, 0.5328], ["Si", 0.6658, 0.6665, 0.5325], ["Si", 0.8327, 0.9984, 0.5323], ["Si", 0.6665, 0.1664, 0.5322], ["Si", 0.8332, 0.4998, 0.5322], ["Si", 0.9998, 0.8333, 0.5323], ["Si", 0.9994, 0.3333, 0.532], ["C", 0.1667, 0.5, 0.5188], ["C", 0.3333, 0.8333, 0.5188], ["C", 0.1667, 1.0, 0.5188], ["C", 0.3333, 0.3333, 0.5188], ["C", 0.5, 0.6667, 0.5188], ["C", 0.5, 0.1667, 0.5188], ["C", 0.6667, 0.5, 0.5188], ["C", 0.8333, 0.8333, 0.5188], ["C", 0.6667, 1.0, 0.5188], ["C", 0.8333, 0.3333, 0.5188], ["C", 0.0, 0.6667, 0.5188], ["C", 0.0, 0.1667, 0.5188], ["Si", 0.1667, 0.5, 0.4783], ["Si", 0.3333, 0.8333, 0.4783], ["Si", 0.1667, 1.0, 0.4783], ["Si", 0.3333, 0.3333, 0.4783], ["Si", 0.5, 0.6667, 0.4783], ["Si", 0.5, 0.1667, 0.4783], ["Si", 0.6667, 0.5, 0.4783], ["Si", 0.8333, 0.8333, 0.4783], ["Si", 0.6667, 1.0, 0.4783], ["Si", 0.8333, 0.3333, 0.4783], ["Si", 0.0, 0.6667, 0.4783], ["Si", 0.0, 0.1667, 0.4783], ["C", 0.1667, 0.6667, 0.4648], ["C", 0.3333, 0.0, 0.4648], ["C", 0.1667, 0.1667, 0.4648], ["C", 0.3333, 0.5, 0.4648], ["C", 0.5, 0.8333, 0.4648], ["C", 0.5, 0.3333, 0.4648], ["C", 0.6667, 0.6667, 0.4648], ["C", 0.8333, 0.0, 0.4648], ["C", 0.6667, 0.1667, 0.4648], ["C", 0.8333, 0.5, 0.4648], ["C", 0.0, 0.8333, 0.4648], ["C", 0.0, 0.3333, 0.4648], ["Si", 0.1667, 0.6667, 0.4244], ["Si", 0.3333, 0.0, 0.4244], ["Si", 0.1667, 0.1667, 0.4244], ["Si", 0.3333, 0.5, 0.4244], ["Si", 0.5, 0.8333, 0.4244], ["Si", 0.5, 0.3333, 0.4244], ["Si", 0.6667, 0.6667, 0.4244], ["Si", 0.8333, 0.0, 0.4244], ["Si", 0.6667, 0.1667, 0.4244], ["Si", 0.8333, 0.5, 0.4244], ["Si", 0.0, 0.8333, 0.4244], ["Si", 0.0, 0.3333, 0.4244], ["C", 1.0, 0.5, 0.4111], ["C", 0.1667, 0.8333, 0.4111], ["C", 0.0, 0.0, 0.4111], ["C", 0.1667, 0.3333, 0.4111], ["C", 0.3333, 0.6667, 0.4111], ["C", 0.3333, 0.1667, 0.4111], ["C", 0.5, 0.5, 0.4111], ["C", 0.6667, 0.8333, 0.4111], ["C", 0.5, 1.0, 0.4111], ["C", 0.6667, 0.3333, 0.4111], ["C", 0.8333, 0.6667, 0.4111], ["C", 0.8333, 0.1667, 0.4111], ["Si", 1.0, 0.5, 0.3706], ["Si", 0.1667, 0.8333, 0.3706], ["Si", 0.0, 0.0, 0.3706], ["Si", 0.1667, 0.3333, 0.3706], ["Si", 0.3333, 0.6667, 0.3706], ["Si", 0.3333, 0.1667, 0.3706], ["Si", 0.5, 0.5, 0.3706], ["Si", 0.6667, 0.8333, 0.3706], ["Si", 0.5, 1.0, 0.3706], ["Si", 0.6667, 0.3333, 0.3706], ["Si", 0.8333, 0.6667, 0.3706], ["Si", 0.8333, 0.1667, 0.3706], ["C", 0.1667, 0.6667, 0.3571], ["C", 0.3333, 0.0, 0.3571], ["C", 0.1667, 0.1667, 0.3571], ["C", 0.3333, 0.5, 0.3571], ["C", 0.5, 0.8333, 0.3571], ["C", 0.5, 0.3333, 0.3571], ["C", 0.6667, 0.6667, 0.3571], ["C", 0.8333, 0.0, 0.3571], ["C", 0.6667, 0.1667, 0.3571], ["C", 0.8333, 0.5, 0.3571], ["C", 0.0, 0.8333, 0.3571], ["C", 0.0, 0.3333, 0.3571], ["H", 0.1667, 0.6667, 0.3343], ["H", 0.3333, 0.0, 0.3343], ["H", 0.1667, 0.1667, 0.3343], ["H", 0.3333, 0.5, 0.3343], ["H", 0.5, 0.8333, 0.3343], ["H", 0.5, 0.3333, 0.3343], ["H", 0.6667, 0.6667, 0.3343], ["H", 0.8333, 0.0, 0.3343], ["H", 0.6667, 0.1667, 0.3343], ["H", 0.8333, 0.5, 0.3343], ["H", 0.0, 0.8333, 0.3343], ["H", 0.0, 0.3333, 0.3343], ["Si", 0.0015, 0.5029, 0.9995], ["Si", 0.1669, 0.8357, 0.9999], ["Si", 0.0026, 0.0027, 0.9982], ["Si", 0.1639, 0.3336, 0.9992], ["Si", 0.3331, 0.6659, 0.0001], ["Si", 0.3374, 0.1693, 0.0017], ["Si", 0.5017, 0.4989, 0.9998], ["Si", 0.6636, 0.8312, 0.0002], ["Si", 0.4992, 0.9976, 0.0023], ["Si", 0.667, 0.3337, 0.9994], ["Si", 0.8341, 0.6685, 0.0001], ["Si", 0.8301, 0.1682, 0.9984], ["C", 0.1674, 0.6691, 0.0132], ["C", 0.3334, 0.0006, 0.0141], ["C", 0.1673, 0.1686, 0.0126], ["C", 0.332, 0.4976, 0.0126], ["C", 0.5, 0.8319, 0.0144], ["C", 0.5019, 0.3344, 0.014], ["C", 0.6672, 0.6673, 0.0136], ["C", 0.8338, 0.001, 0.0113], ["C", 0.6659, 0.1663, 0.0136], ["C", 0.8341, 0.5018, 0.0128], ["C", 0.0003, 0.8358, 0.0128], ["C", 0.9988, 0.3334, 0.0126], ["Si", 0.1667, 0.6672, 0.0536], ["Si", 0.3332, 0.9999, 0.0542], ["Si", 0.1665, 0.1672, 0.0536], ["Si", 0.3327, 0.499, 0.0534], ["Si", 0.5001, 0.8328, 0.0542], ["Si", 0.5006, 0.3337, 0.054], ["Si", 0.6667, 0.6666, 0.0538], ["Si", 0.8335, 0.0001, 0.053], ["Si", 0.6668, 0.1668, 0.0538], ["Si", 0.8334, 0.5003, 0.0534], ["Si", 0.9999, 0.8337, 0.0535], ["Si", 0.9998, 0.3333, 0.0534], ["C", 0.1667, 0.5, 0.0672], ["C", 0.3333, 0.8333, 0.0672], ["C", 0.1667, 1.0, 0.0672], ["C", 0.3333, 0.3333, 0.0672], ["C", 0.5, 0.6667, 0.0672], ["C", 0.5, 0.1667, 0.0672], ["C", 0.6667, 0.5, 0.0672], ["C", 0.8333, 0.8333, 0.0672], ["C", 0.6667, 1.0, 0.0672], ["C", 0.8333, 0.3333, 0.0672], ["C", 0.0, 0.6667, 0.0672], ["C", 0.0, 0.1667, 0.0672], ["Si", 0.1667, 0.5, 0.1077], ["Si", 0.3333, 0.8333, 0.1077], ["Si", 0.1667, 1.0, 0.1077], ["Si", 0.3333, 0.3333, 0.1077], ["Si", 0.5, 0.6667, 0.1077], ["Si", 0.5, 0.1667, 0.1077], ["Si", 0.6667, 0.5, 0.1077], ["Si", 0.8333, 0.8333, 0.1077], ["Si", 0.6667, 1.0, 0.1077], ["Si", 0.8333, 0.3333, 0.1077], ["Si", 0.0, 0.6667, 0.1077], ["Si", 0.0, 0.1667, 0.1077], ["C", 0.1667, 0.6667, 0.1212], ["C", 0.3333, 0.0, 0.1212], ["C", 0.1667, 0.1667, 0.1212], ["C", 0.3333, 0.5, 0.1212], ["C", 0.5, 0.8333, 0.1212], ["C", 0.5, 0.3333, 0.1212], ["C", 0.6667, 0.6667, 0.1212], ["C", 0.8333, 0.0, 0.1212], ["C", 0.6667, 0.1667, 0.1212], ["C", 0.8333, 0.5, 0.1212], ["C", 0.0, 0.8333, 0.1212], ["C", 0.0, 0.3333, 0.1212], ["Si", 0.1667, 0.6667, 0.1615], ["Si", 0.3333, 0.0, 0.1615], ["Si", 0.1667, 0.1667, 0.1615], ["Si", 0.3333, 0.5, 0.1615], ["Si", 0.5, 0.8333, 0.1615], ["Si", 0.5, 0.3333, 0.1615], ["Si", 0.6667, 0.6667, 0.1615], ["Si", 0.8333, 0.0, 0.1615], ["Si", 0.6667, 0.1667, 0.1615], ["Si", 0.8333, 0.5, 0.1615], ["Si", 0.0, 0.8333, 0.1615], ["Si", 0.0, 0.3333, 0.1615], ["C", 1.0, 0.5, 0.1749], ["C", 0.1667, 0.8333, 0.1749], ["C", 0.0, 0.0, 0.1749], ["C", 0.1667, 0.3333, 0.1749], ["C", 0.3333, 0.6667, 0.1749], ["C", 0.3333, 0.1667, 0.1749], ["C", 0.5, 0.5, 0.1749], ["C", 0.6667, 0.8333, 0.1749], ["C", 0.5, 1.0, 0.1749], ["C", 0.6667, 0.3333, 0.1749], ["C", 0.8333, 0.6667, 0.1749], ["C", 0.8333, 0.1667, 0.1749], ["Si", 1.0, 0.5, 0.2154], ["Si", 0.1667, 0.8333, 0.2154], ["Si", 0.0, 0.0, 0.2154], ["Si", 0.1667, 0.3333, 0.2154], ["Si", 0.3333, 0.6667, 0.2154], ["Si", 0.3333, 0.1667, 0.2154], ["Si", 0.5, 0.5, 0.2154], ["Si", 0.6667, 0.8333, 0.2154], ["Si", 0.5, 1.0, 0.2154], ["Si", 0.6667, 0.3333, 0.2154], ["Si", 0.8333, 0.6667, 0.2154], ["Si", 0.8333, 0.1667, 0.2154], ["C", 0.1667, 0.6667, 0.2288], ["C", 0.3333, 0.0, 0.2288], ["C", 0.1667, 0.1667, 0.2288], ["C", 0.3333, 0.5, 0.2288], ["C", 0.5, 0.8333, 0.2288], ["C", 0.5, 0.3333, 0.2288], ["C", 0.6667, 0.6667, 0.2288], ["C", 0.8333, 0.0, 0.2288], ["C", 0.6667, 0.1667, 0.2288], ["C", 0.8333, 0.5, 0.2288], ["C", 0.0, 0.8333, 0.2288], ["C", 0.0, 0.3333, 0.2288], ["H", 0.1667, 0.6667, 0.2517], ["H", 0.3333, 0.0, 0.2517], ["H", 0.1667, 0.1667, 0.2517], ["H", 0.3333, 0.5, 0.2517], ["H", 0.5, 0.8333, 0.2517], ["H", 0.5, 0.3333, 0.2517], ["H", 0.6667, 0.6667, 0.2517], ["H", 0.8333, 0.0, 0.2517], ["H", 0.6667, 0.1667, 0.2517], ["H", 0.8333, 0.5, 0.2517], ["H", 0.0, 0.8333, 0.2517], ["H", 0.0, 0.3333, 0.2517], ["Ga", 0.7018, 0.2197, 0.9406], ["O", 0.6972, 0.1556, 0.6681], ["O", 0.6428, 0.6942, 0.6812], ["O", 0.7889, 0.7693, 0.916], ["O", 0.9077, 0.7899, 0.8402], ["O", 0.7269, 0.2654, 0.8578], ["Ga", 0.0667, 0.6086, 0.8313], ["Ga", 0.1688, 0.9936, 0.6471], ["O", 0.169, 0.8121, 0.8318], ["Ga", 0.3743, 0.3849, 0.8327], ["Ga", 0.3286, 0.3363, 0.642], ["O", 0.7709, 0.2204, 0.783], ["O", 0.0703, 0.775, 0.8953], ["In", 0.1675, 0.5053, 0.6483], ["O", 0.1284, 0.0574, 0.8638], ["O", 0.9213, 0.0872, 0.767], ["O", 0.0225, 0.6956, 0.7262], ["Ga", 0.043, 0.159, 0.8493], ["Ga", 0.993, 0.5611, 0.6991], ["O", 0.8254, 0.1791, 0.9634], ["Ga", 0.332, 0.485, 0.9011], ["O", 0.0095, 0.2028, 0.7146], ["Ga", 0.1807, 0.6783, 0.8957], ["Ga", 0.6497, 0.7918, 0.8977], ["Ga", 0.7623, 0.8338, 0.8347], ["In", 0.2147, 0.891, 0.7345], ["O", 0.0019, 0.2526, 0.8747], ["Ga", 0.1816, 0.2022, 0.7075], ["O", 0.1772, 0.2752, 0.8213], ["O", 0.2851, 0.2974, 0.9095], ["O", 0.0185, 0.0153, 0.6214], ["Ga", 0.5027, 0.6665, 0.6484], ["O", 0.0081, 0.8622, 0.7742], ["O", 0.3385, 0.166, 0.9662], ["O", 0.491, 0.7842, 0.8089], ["Ga", 0.8396, 0.8409, 0.6789], ["O", 0.1599, 0.3239, 0.6204], ["Ga", 0.5395, 0.1902, 0.8508], ["O", 0.5049, 0.0016, 0.6205], ["O", 0.5359, 0.3259, 0.7811], ["O", 0.3246, 0.8351, 0.9226], ["O", 0.4679, 0.0234, 0.7632], ["O", 0.1744, 0.1791, 0.6671], ["O", 0.4875, 0.9812, 0.967], ["O", 0.4903, 0.4964, 0.622], ["O", 0.8456, 0.0114, 0.6674], ["O", 0.387, 0.0474, 0.8728], ["Ga", 0.0354, 0.393, 0.9406], ["Ga", 0.4771, 0.8171, 0.9456], ["Ga", 0.4559, 0.391, 0.7563], ["O", 0.9923, 0.8282, 0.6663], ["In", 0.0011, 0.835, 0.9352], ["O", 0.8284, 0.8511, 0.7197], ["Ga", 0.9622, 0.9572, 0.7476], ["O", 0.4988, 0.832, 0.6661], ["Ga", 0.8276, 0.1035, 0.7973], ["O", 0.5004, 0.085, 0.8176], ["O", 0.3511, 0.7691, 0.8718], ["O", 0.3991, 0.4838, 0.7953], ["O", 0.0102, 0.5082, 0.965], ["O", 0.3455, 0.4903, 0.6653], ["O", 0.2206, 0.7604, 0.769], ["O", 0.3828, 0.8797, 0.7146], ["O", 0.8249, 0.6614, 0.6201], ["Ga", 0.8943, 0.3411, 0.8778], ["O", 0.2089, 0.0391, 0.9206], ["O", 0.1711, 0.8563, 0.9647], ["Ga", 0.9023, 0.735, 0.8009], ["O", 0.0228, 0.5373, 0.8674], ["O", 0.1797, 0.5144, 0.9127], ["O", 0.3392, 0.6658, 0.9657], ["O", 0.1638, 0.6579, 0.6758], ["Ga", 0.6562, 0.6559, 0.9468], ["O", 0.9991, 0.5074, 0.6212], ["Ga", 0.8098, 0.3307, 0.6473], ["O", 0.6847, 0.3319, 0.6212], ["Ga", 0.6305, 0.7149, 0.7207], ["O", 0.2182, 0.5815, 0.8204], ["O", 0.6026, 0.9225, 0.9124], ["O", 0.3212, 0.1728, 0.6225], ["Ga", 0.1979, 0.1837, 0.9446], ["O", 0.8686, 0.3295, 0.9172], ["O", 0.978, 0.3108, 0.6633], ["Ga", 0.2993, 0.155, 0.8869], ["O", 0.8696, 0.5083, 0.6685], ["O", 0.6179, 0.7817, 0.8594], ["O", 0.8632, 0.0359, 0.8295], ["O", 0.1385, 0.0345, 0.7283], ["O", 0.1445, 0.8262, 0.6222], ["O", 0.8327, 0.6831, 0.9646], ["Ga", 0.409, 0.6877, 0.8442], ["O", 0.065, 0.3945, 0.7719], ["Ga", 0.0834, 0.8648, 0.8605], ["Ga", 0.551, 0.9656, 0.735], ["In", 0.0259, 0.5706, 0.7616], ["O", 0.3371, 0.6564, 0.6213], ["O", 0.4379, 0.2915, 0.855], ["O", 0.8315, 0.1518, 0.6201], ["In", 0.352, 0.8779, 0.8015], ["O", 0.3706, 0.5106, 0.8603], ["O", 0.5256, 0.125, 0.9208], ["O", 0.932, 0.577, 0.8019], ["Ga", 0.3385, 0.8469, 0.6757], ["O", 0.2906, 0.9855, 0.6731], ["O", 0.0234, 0.0165, 0.9623], ["O", 0.6658, 0.33, 0.9651], ["O", 0.5021, 0.6317, 0.9166], ["O", 0.6427, 0.8139, 0.9646], ["O", 0.7359, 0.1098, 0.7258], ["Ga", 0.9674, 0.6707, 0.6425], ["O", 0.651, 0.8273, 0.6228], ["O", 0.5153, 0.4994, 0.9653], ["O", 0.3324, 0.3386, 0.7279], ["O", 0.1488, 0.3191, 0.9621], ["O", 0.5673, 0.807, 0.7476], ["O", 0.931, 0.416, 0.7275], ["Ga", 0.9931, 0.1562, 0.6421], ["Ga", 0.5491, 0.6898, 0.7806], ["Ga", 0.6383, 0.9912, 0.6434], ["O", 0.5851, 0.5841, 0.7503], ["Ga", 0.3463, 0.0086, 0.9447], ["O", 0.7204, 0.7356, 0.8005], ["Ga", 0.1982, 0.43, 0.7983], ["Ga", 0.8414, 0.1541, 0.6912], ["Ga", 0.5826, 0.1879, 0.784], ["Ga", 0.9238, 0.2497, 0.7451], ["Ga", 0.4612, 0.9557, 0.8954]]}, "definitions": "The barrier for holes is the channel's valence edge less the insulator's, and that for electrons is the insulator's conduction edge less the channel's. By our own rule, the glass's valence edge passes over one filled level for every 20 anions, which in oxides usually puts it 0.2 to 0.7 eV under the highest, and with nitrogen can put it further. Its conduction edge passes over up to as many empty levels that are spread over fewer than ten atoms.", "run_times": ["r²SCAN and HSE06 on the channel's crystal (8 atoms): 8 s on 16 vCPUs (Intel Xeon).", "melt, quench and vibrations of the glass with PET-MAD, 6 runs (125 atoms): 2,489 to 2,679 s each on 4 vCPUs (AMD EPYC).", "r²SCAN relaxation of the glass in the DFT code, 6 runs (125 atoms): 216 to 1,384 s each on 16 vCPUs (AMD EPYC, Intel Xeon).", "levels of the glass in the DFT code, once with HSE06 and twice with dielectric-dependent PBE0, 6 runs (125 atoms): 397 to 1,315 s each on 16 vCPUs (AMD EPYC, Intel Xeon).", "melt and quench of the insulator on the channel with PET-MAD, 10 runs (295 atoms): 1,410 to 2,205 s each on 16 vCPUs (AMD EPYC).", "r²SCAN relaxation of the stack in the DFT code, 10 runs (391 atoms): 212 to 518 s each on 16 vCPUs (Intel Xeon)."]}